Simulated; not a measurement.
{"title": "A matched pair for the selective deposition of HfO₂: Hf(NMe₂)₄, with BuSH as the inhibitor, on W(110) and on fluorinated Si₃N₄", "precursor": "Hf(NMe₂)₄ [tetrakis(dimethylamido)hafnium]", "inhibitor": "BuSH [butanethiol]", "co-reactant": "H₂O [water]", "series": ["Selective deposition: Hf(NMe₂)₄ [tetrakis(dimethylamido)hafnium], after BuSH [butanethiol], on two surfaces. The first is bare W(110), and the second is each member in turn"], "method": "Plane-wave PAW DFT, on periodic slabs. Learned potentials quenched any glass and proposed the poses and paths, and r²SCAN+rVV10 refined the lowest, so it gives the structures, bond lengths and charges. The other functionals' energies are single points on those structures, with hybrids only where the slab has a gap. A lower pose or path may exist, and only a few sorts of first reaction were searched. On a layer those were up to three sorts at what is left of the surface, and one attack on the inhibitor.", "known_errors": "Such calculations failed our test of whether they predict a measured selectivity. A kinetic rule, which we fixed beforehand, turned their energies into a call of growth on one surface, on the other, or with no selectivity. It was right for 22 of 50 published cases (44%), where always saying “no selectivity” is right for 25. Of the 25 selective cases it got 6 and had 3 backwards, and it called 9 of the other 25 selective. Where all the functionals agreed it was right for 19 of 38. On 24 further cases it got 11, as does that same guess. This tests the slabs, the energies and that rule together, and says nothing of any one energy's accuracy. The simpler comparisons of rates that are given here weren't tested themselves, and neither they nor the methods' agreement should be read as a forecast of whether or where a film grows. Each surface is one small, ideal patch, which is taken to stay as it is. A rate is that of the most reactive site that was found, however scarce, so a face with few such sites can seem as reactive as one with many. Steps, grain boundaries, dirt, later reactions, the precursor's decomposition in the gas and the growth of nuclei are left out, so a ratio of first steps' rates isn't a film's selectivity. This method's transition states missed our check against measurements: r²SCAN+rVV10 put 18 of 19, mostly of small molecules on silicon and metals, lower against the gas than experiments do, and was off by 0.38 eV on average (76% of their mean size, or 3.7 decades in a rate at 250 °C), and rev-vdW-DF2 by 0.30 eV (59%). A second check judged r²SCAN+rVV10's mean errors by pass marks that we fixed beforehand. Its measurements are mostly of small molecules, and its desorptions mostly of weakly bound ones, near 200 K. The 55 free-energy barriers to desorption from metals were 22% off, mostly too high, which passes, but is no better than guessing one value for all (rev-vdW-DF2 was 30% off, mostly too low, and misses). Without Au and Ag r²SCAN+rVV10's error is 32%, which would miss. The 31 on bare oxides and graphite were 18% off, which passes (rev-vdW-DF2 was 29% off, and misses). The 20 prefactors of desorption were 1.5 decades off, mostly too high, which only just passes, but is no better than guessing one value for all. The 16 free-energy barriers to a first reaction on metals were 26% off, mostly too low, which misses (rev-vdW-DF2 was 26% off, mostly too low, and misses). The 14 free-energy barriers to a layer's decomposition on metals were 51% off, mostly too high, which misses, and is no better than guessing one value for all (rev-vdW-DF2 was 50% off, and misses). The worst was four times too high, in a perfect layer that left its fragments no free site, and 3 more layers gave no value. The 10 chances that a precursor reacts at a collision were 4.2 decades off, too high in 8, which misses, and is no better than guessing one value for all (rev-vdW-DF2 was 4.0 decades off, too high in 8, and misses). About half of those references are our estimates from the dose that saturates a face, whereas the calculation is for its best site. The 12 chances that H₂ or CH₄ reacts at a collision with a metal were 1.6 decades off, too high in 12, which passes (rev-vdW-DF2 was 1.0 decades off, too high in 10, and passes). The 43 full layers' densities were 27% off, which misses. On metals the outcome was right for 42 of 43 molecules that react on heating, and 18 of 27 that leave whole, which misses. Another 5 of its slowest cases hadn't ended. No rate was checked for a precursor of Mo, Ru or Hf, on a native oxide, or for any precursor on a layer. The fluorinated Si₃N₄ slab isn't in its lowest form. The values here count from the slab as it was prepared, unless they say otherwise.", "definitions": "Energies are electronic ones, in eV, with no zero-point term. A binding energy, a top and a reaction energy count from the surface and the molecule apart, and are negative where they lie lower. A reaction's top is its highest saddle, or what stands in for one, and its products may lie higher still. Its barrier is that top above the whole molecule's bound state, as it's given. No barrier was searched between that state and the gas or a path's start, so the desorption barrier is taken as the binding's size. A reaction's values are those of the site where its path was followed, and its product may lie lower at another. A table of the fastest reaction's rates takes each method's own fastest at each temperature. But on a layer each reaction's way in from the gas was followed too, and gives the top where it's the harder step. A layer's loss counts from the intact layer, with any co-reactant apart. It's that of one of the better-held molecules, so a weaker one may go sooner, and the last ones later. A method that has no value for it is given r²SCAN+rVV10's in the fates. Those and the uptakes are a freshly dosed layer's, before any co-reactant. A star marks what is bound to the surface, and ·H a molecule or ligand that has taken up a hydrogen.", "rates": {"about": "Rates are by transition-state theory, from each named method's energies on r²SCAN+rVV10's structures, with a value for each temperature. The spread is the range of the methods' logarithms. rev-vdW-DF2 and optB88-vdW are close kin, so their agreement shows little. Gases are ideal, with their translation, rigid rotation, symmetry number and spin. Calculated vibrations are r²SCAN+rVV10's harmonic ones, of the whole molecule and of the surface's light atoms that it engages. A small imaginary one counts as real, and any under 50 cm⁻¹ is raised to that. Estimated vibrations come from a rule of ours, which turns a gas's rigid motions into soft vibrations and is fitted to calculated ones, so their prefactors are only typical ones. On 919 calculated states, most of them outside that fit, it misses the free energy's thermal part by 12% on average (about 13-fold in a rate at 280 °C), and by far more with bulky ligands, so it's shifted to match a like calculated state where there is one. For a bulky precursor that is bonded or reacting on an insulator's layer, that shift instead comes from fits of ours to how tightly its structure is held, made on about 4,000 calculated states. With each face left out in turn, they miss those states' thermal part by 5% on average (about threefold in a rate at 250 °C). They're less sure in the most crowded states, and at a top that is no saddle. On a conductor's layer the same fits are used, and are less sure, since they were made on insulators. They're corrected there by half of their mean miss on the clean face, for that precursor or else for others. Every site is taken to cover 0.2 nm², to match the calculated one, to ignore its neighbours and to trap each molecule that strikes it while it's empty. Desorption follows from that by detailed balance. “At once” marks a constant over kT/h, about 10¹³ s⁻¹, where this theory fails and no spread is given. A reaction's rate is how fast an unreacted site is converted for good, if that were its only reaction. A product can fall back until its by-product leaves, or until a further step uses it up, which is assumed to take a second. Only the time that a site spends unreacted is counted, so a rate can exceed that step's. A reaction with no barrier, whose product lies below the bound molecule, is taken straight from the gas, with no wait as that molecule, so its rate is an upper limit. A layer's group that leaves as a molecule counts as lost only once it's in the gas. An H atom that splits off an arriving molecule on a metal is assumed not to return. The rate includes the wait for a molecule, so it can't exceed the collisions, and methods that all reach that limit may still differ on the barrier. Tunnelling, other conformers and a weakly bound molecule's free gliding are left out, so the spread isn't the whole error. These are single steps on an ideal face, and not rates of growth.", "celsius": [150, 250, 350], "pressures_Pa": {"precursor": 10, "inhibitor": 100, "co-reactant": 100}}, "surfaces": {"W(110)": {"is": "bare W(110)", "work_function_eV": {"r²SCAN+rVV10": 4.99}}, "fluorinated Si₃N₄": {"is": "amorphous Si₃N₄ with 4.3 F and 4.3 NH per nm²", "note": "This is one patch of 1.2 nm² of one glass, whose sites differ from each other and from other patches'. Its top has tetrahedra that share an edge, which may be unusually reactive.", "slab's_band_edges_from_the_vacuum_eV": {"r²SCAN+rVV10": {"highest_filled": -6.24, "lowest_empty": -2.17}, "HSE06-D3(BJ)": {"highest_filled": -6.92, "lowest_empty": -1.94}}}}, "precursor_on_the_clean_surfaces": {"W(110)": {"cell": "1.13 nm², 64 atoms before the gas, 3×3 k-points and 510 eV", "whole_molecule": {"held_by": "3 bonds between its Hf and the face's W and 3 bonds between its N and the face's W", "shortest_distances_Å": {"its Hf to the face's W": 2.97, "its N to the face's W": 2.3}, "its_most_stretched_bond": "Hf–N, by 7%", "bader_charge_of_the_bound_molecule_e": -0.37, "binding_energy_eV": {"r²SCAN+rVV10": -4.02, "rev-vdW-DF2": -3.41, "optB88-vdW": -3.36, "spread": "0.66 eV (16%)"}, "vibrations": "calculated", "desorption": {"log10_prefactor_per_second_at_250_C": 23.8, "log10_rate_constant_per_second": {"r²SCAN+rVV10": [-23.7, -14.6, -8.5], "rev-vdW-DF2": [-16.6, -8.8, -3.6], "optB88-vdW": [-15.9, -8.3, -3.2], "spread": [7.8, 6.3, 5.3]}}}, "fastest_reaction_by_r²SCAN+rVV10_at_250_C": {"equation": "Hf(NMe₂)₄ → C₈H₂₃HfN₄* + H*, by C–H scission", "sort": "scission of one of its C–H bonds", "lengths_at_its_top_Å": {"C–H, parting": 1.48}, "bader_charge_of_the_gas's_atoms_at_its_end_e": -1.24, "reaction_energy_eV": {"r²SCAN+rVV10": -4.89, "rev-vdW-DF2": -4.13, "optB88-vdW": -3.96, "spread": "0.93 eV (19%)"}, "vibrations": "calculated", "log10_prefactor_per_second_at_250_C": 13.2}, "other_reactions": [{"equation": "Hf(NMe₂)₄ → Hf(NMe₂)₃* + NMe₂*", "doubts": ["Some of these results are doubtful; see the notes after them."], "r²SCAN+rVV10": {"reaction_energy_eV": -4.24}, "notes_on_the_results": {"doubts": ["At 250 °C its product mostly falls back.", "One of its bonds parts where no saddle was located, so its saddle is that of another stage."]}}]}, "fluorinated Si₃N₄": {"cell": "1.16 nm², 95 atoms before the gas, 1×1 k-points and 570 eV", "whole_molecule": {"held_by": "1 bond between its N and the face's Si and 1 bond between its Hf and the face's N", "shortest_distances_Å": {"its N to the face's Si": 1.96, "its Hf to the face's N": 2.38}, "its_most_stretched_bond": "Hf–N, by 13%", "bader_charge_of_the_bound_molecule_e": 0.04, "binding_energy_eV": {"r²SCAN+rVV10": -1.39, "rev-vdW-DF2": -1.18, "optB88-vdW": -1.49, "HSE06-D3(BJ)": -1.5, "ωB97M-V": -1.54, "spread": "0.36 eV (26%)"}, "vibrations": "calculated", "desorption": {"log10_prefactor_per_second_at_250_C": 21.9, "log10_rate_constant_per_second": {"r²SCAN+rVV10": [7.1, 10.0, 11.9], "rev-vdW-DF2": [9.7, 12.0, "at once"], "optB88-vdW": [6.0, 9.0, 11.1], "HSE06-D3(BJ)": [5.8, 8.9, 11.0], "ωB97M-V": [5.4, 8.6, 10.7], "spread": [4.3, 3.4, null]}}}, "fastest_reaction_by_r²SCAN+rVV10_at_250_C": {"equation": "N–H* + Hf(NMe₂)₄ → N–Hf(NMe₂)₃* + HNMe₂", "doubts": ["Some of these results are doubtful; see the notes after them."], "sort": "exchange of its NMe₂ with the face's N–H", "lengths_at_its_top_Å": {"N–H, parting": 1.21, "H–N, forming": 1.44, "Hf–N, forming": 2.24}, "reaction_energy_with_the_by_product_in_the_gas_eV": {"r²SCAN+rVV10": -0.88, "rev-vdW-DF2": -0.78, "optB88-vdW": -1.01, "HSE06-D3(BJ)": -1.11, "ωB97M-V": -0.99, "spread": "0.33 eV (38%)"}, "desorption_barrier_of_the_by_product_eV": {"r²SCAN+rVV10": 0.95, "rev-vdW-DF2": 0.82, "optB88-vdW": 0.93, "HSE06-D3(BJ)": 0.85, "ωB97M-V": 1.05, "spread": "0.23 eV (24%)"}, "vibrations": "calculated and estimated", "log10_prefactor_per_second_at_250_C": 12.0, "notes_on_the_results": {"doubts": ["On its path the molecule comes near its periodic image, so the values include that contact."]}}, "other_reactions": [{"equation": "Hf(NMe₂)₄ → Hf(NMe₂)₃* + NMe₂*, opening one of the face's Si–N bonds", "doubts": ["Some of these results are doubtful; see the notes after them."], "r²SCAN+rVV10": {"reaction_energy_eV": -1.42}, "notes_on_the_results": {"doubts": ["At 250 °C its product mostly falls back.", "Its saddle is very loose, or another motion's.", "On its path the molecule comes near its periodic image, so the values include that contact."]}}, {"equation": "F* + Hf(NMe₂)₄ → NMe₂* + HfF(NMe₂)₃", "r²SCAN+rVV10": {"reaction_energy_with_the_by_product_in_the_gas_eV": -0.44}}]}}, "inhibitor_on_the_clean_surfaces": {"W(110)": {"cell": "1.13 nm², 64 atoms before the gas, 3×3 k-points and 510 eV", "whole_molecule": {"held_by": "2 bonds between its S and the face's W", "shortest_distances_Å": {"its S to the face's W": 2.42}, "bader_charge_of_the_bound_molecule_e": -0.22, "binding_energy_eV": {"r²SCAN+rVV10": -2.16, "rev-vdW-DF2": -1.87, "optB88-vdW": -1.83, "spread": "0.33 eV (15%)"}, "vibrations": "calculated", "desorption": {"log10_prefactor_per_second_at_250_C": 18.3, "log10_rate_constant_per_second": {"r²SCAN+rVV10": [-6.5, -1.8, 1.4], "rev-vdW-DF2": [-3.0, 1.1, 3.8], "optB88-vdW": [-2.5, 1.5, 4.2], "spread": [4.0, 3.3, 2.8]}}}, "fastest_reaction_by_r²SCAN+rVV10_at_250_C": {"equation": "BuSH → SBu* + H*, by S–H scission", "doubts": ["Some of these results are doubtful; see the notes after them."], "sort": "scission of its S–H bond", "bader_charge_of_the_gas's_atoms_at_its_end_e": -1.09, "vibrations": "calculated", "notes_on_the_results": {"doubts": ["No barrier was found on the path to its product, so its rate is an upper limit."]}}, "other_reactions": [{"equation": "BuSH → C₄H₉* + S* + H*, in which further bonds part too", "doubts": ["Some of these results are doubtful; see the notes after them."], "notes_on_the_results": {"doubts": ["Bonds other than its own changed too, and the energies include that.", "A path with a saddle 0.62 eV lower was passed over, for its poorer product or its other stages.", "Its reaction energy is that of a lower form of the product, to which no way was calculated."]}}]}, "fluorinated Si₃N₄": {"cell": "1.16 nm², 95 atoms before the gas, 1×1 k-points and 570 eV", "whole_molecule": {"held_by": "1 hydrogen bond between its S and the face's H", "shortest_distances_Å": {"its S to the face's H": 2.69}, "bader_charge_of_the_bound_molecule_e": 0.03, "binding_energy_eV": {"r²SCAN+rVV10": -0.7, "rev-vdW-DF2": -0.65, "optB88-vdW": -0.84, "HSE06-D3(BJ)": -0.8, "ωB97M-V": -0.78, "spread": "0.19 eV (27%)"}, "vibrations": "calculated", "desorption": {"log10_prefactor_per_second_at_250_C": 16.7, "log10_rate_constant_per_second": {"r²SCAN+rVV10": [9.8, 11.1, 12.0], "rev-vdW-DF2": [10.4, 11.6, 12.4], "optB88-vdW": [8.1, 9.8, 10.9], "HSE06-D3(BJ)": [8.6, 10.2, 11.2], "ωB97M-V": [8.9, 10.4, 11.4], "spread": [2.3, 1.8, 1.5]}}}, "fastest_reaction_by_r²SCAN+rVV10_at_250_C": {"equation": "BuSH → SBu* + H*, by S–H scission, opening one of the face's Si–N bonds", "doubts": ["Some of these results are doubtful; see the notes after them."], "sort": "scission of its S–H bond", "lengths_at_its_top_Å": {"S–H, parting": 1.64, "N–Si, parting": 1.84, "H–N, forming": 1.32, "S–Si, forming": 2.63}, "bader_charge_of_the_gas's_atoms_at_its_end_e": -0.26, "vibrations": "calculated", "log10_prefactor_per_second_at_250_C": 11.8, "notes_on_the_results": {"doubts": ["By r²SCAN+rVV10 at 250 °C its product mostly falls back, so its rate rests on the assumed further step, and would be higher if that is quicker."]}}, "other_reactions": [{"equation": "F* + BuSH → SBu* + HF", "r²SCAN+rVV10": {"reaction_energy_with_the_by_product_in_the_gas_eV": 0.79}}]}}, "inhibitor_layers": {"W(110)": {"form": "a layer of C₄H₉S from BuSH, held by S–W bonds (BuSH → C₄H₉S* + ½ H₂)", "molecules_in_the_cell": 9, "molecules_per_nm2": 6.1, "height_Å": 8.1, "bonds_to_the_face": {"S–W": {"for_each_molecule": 2.9, "mean_Å": 2.48}}, "share_of_the_face_hidden_from_above": 0.99, "widest_opening_from_above_Å": 0.4, "widest_opening_with_one_missing_Å": 3.0, "energy_of_adding_the_first_eV": {"r²SCAN+rVV10": -2.84, "rev-vdW-DF2": -2.58, "optB88-vdW": -2.56, "spread": "0.28 eV (10%)"}, "loss_by_heat": {"equation": "C₄H₉S* → C₄H₉* + S*", "doubts": ["Some of these results are doubtful; see the notes after them."], "vibrations": "calculated and estimated", "notes_on_the_results": {"doubts": ["By r²SCAN+rVV10 at 250 °C its product mostly falls back, so its rate of crossing is an upper limit on its decomposing by this path.", "In C₄H₉S* → C₄H₉* + S* nothing was followed to the gas. Its products were reached by no joined path, and may still lie far above their lowest places. So the molecule may decompose nearly as fast as it crosses that top.", "Its reaction energy is that of a lower form of the product, to which no way was calculated.", "The layer is crowded, in that its weakest molecule gains 0.6 eV less than a lone one in r²SCAN+rVV10. Any one molecule's loss can relieve that, so a fast loss may only thin the layer."]}}, "loss_by_H₂O": {"equation": "C₄H₉S* + H₂O → BuSH + OH*", "doubts": ["Some of these results are doubtful; see the notes after them."], "note": "In r²SCAN+rVV10 its top is crossed far faster than this, and the rate is set by the escape of what leaves.", "vibrations": "calculated", "notes_on_the_results": {"doubts": ["This is of H₂O's binding. The face has rearranged under the bound molecule, in that 1 of its W–S bonds parted. The binding includes that, and no barrier to it was searched for.", "The layer is crowded, in that its weakest molecule gains 0.6 eV less than a lone one in r²SCAN+rVV10. Any one molecule's loss can relieve that, so a fast loss may only thin the layer."]}}}, "fluorinated Si₃N₄": {"form": "a layer of C₄H₉S and H from BuSH, held by S–Si bonds, in which each molecule has opened one of the face's own bonds (BuSH → C₄H₉S* + H*)", "doubts": ["Some of these results are doubtful; see the notes after them."], "molecules_in_the_cell": 2, "molecules_per_nm2": 1.7, "height_Å": 4.8, "bonds_to_the_face": {"S–Si": {"for_each_molecule": 1.0, "mean_Å": 2.11}}, "share_of_the_face_hidden_from_above": 0.54, "widest_opening_from_above_Å": 4.5, "widest_opening_with_one_missing_Å": 7.5, "face's_protons_left_in_the_cell": {"N–H": 7}, "energy_of_adding_the_first_eV": {"r²SCAN+rVV10": -1.66, "rev-vdW-DF2": -1.41, "optB88-vdW": -1.62, "HSE06-D3(BJ)": -1.76, "ωB97M-V": -1.66, "spread": "0.35 eV (21%)"}, "notes_on_the_results": {"doubts": ["By r²SCAN+rVV10 this form wouldn't be taken up in 100 s at 100 Pa and then stay for a second, between 100 and 300 °C, so the layer may not form.", "Its first molecule's energy is -1.67 eV in r²SCAN+rVV10, where the separate calculation of its reactions on the clean face gave -0.65, at another site or in another pose or cell."]}}}, "precursor_on_a_full_layer": {"W(110)": {"note": "These take the layer as given, though r²SCAN+rVV10 doesn't show it to stay at 150 or 250 or 350 °C.", "cell": "1.48 nm², with 210 atoms in the slab and its layer, 2×2 k-points and a cutoff of 510 eV", "whole_molecule": {"held_by": "no bond or hydrogen bond, going by distances", "shortest_distances_Å": {"its H to an inhibitor's H": 2.23}, "height_of_its_Hf_above_the_undisturbed_layer's_highest_heavy_atom_Å": 4.3, "bader_charge_of_the_bound_molecule_e": 0.01, "binding_energy_eV": {"r²SCAN+rVV10": -0.49, "rev-vdW-DF2": -0.42, "optB88-vdW": -0.67, "spread": "0.25 eV (51%)"}, "vibrations": "estimated", "desorption": {"log10_rate_constant_per_second": {"r²SCAN+rVV10": ["at once", "at once", "at once"], "rev-vdW-DF2": ["at once", "at once", "at once"], "optB88-vdW": [12.4, "at once", "at once"]}}}}, "fluorinated Si₃N₄": "It wasn't calculated, since this layer isn't shown to stay at any of these temperatures, by any of the methods."}, "precursor_on_a_layer_with_one_molecule_missing": {"W(110)": {"note": "These take the layer as given, though r²SCAN+rVV10 doesn't show it to stay at 150 or 250 or 350 °C.", "cell": "1.48 nm², with 196 atoms in the slab and its layer, 2×2 k-points and a cutoff of 510 eV", "whole_molecule": {"held_by": "no bond or hydrogen bond, going by distances", "shortest_distances_Å": {"its N to an inhibitor's H": 2.6}, "height_of_its_Hf_above_the_undisturbed_layer's_highest_heavy_atom_Å": 3.1, "bader_charge_of_the_bound_molecule_e": 0.01, "binding_energy_eV": {"r²SCAN+rVV10": -0.66, "rev-vdW-DF2": -0.57, "optB88-vdW": -0.87, "spread": "0.30 eV (45%)"}, "vibrations": "estimated", "desorption": {"log10_rate_constant_per_second": {"r²SCAN+rVV10": [12.6, "at once", "at once"], "rev-vdW-DF2": ["at once", "at once", "at once"], "optB88-vdW": [10.1, 11.8, 13.0]}}}, "fastest_reaction_by_r²SCAN+rVV10_at_250_C": {"equation": "Hf(NMe₂)₄ → C₈H₂₃HfN₄* + H*, by C–H scission", "doubts": ["Its way in between the inhibitors wasn't followed all the way from the gas, and may have a higher point.", "Some of these results are doubtful; see the notes after them."], "sort": "scission of one of its C–H bonds", "lengths_at_its_top_Å": {"C–H, parting": 1.94}, "reaction_energy_eV": {"r²SCAN+rVV10": 0.34, "rev-vdW-DF2": 0.52, "optB88-vdW": 0.22, "spread": "0.30 eV (88%)"}, "vibrations": "estimated", "log10_prefactor_per_second_at_250_C": 8.5, "notes_on_the_results": {"doubts": ["Its saddle wasn't followed down to the reactants and the products.", "Its product has a HfC₈H₂₃N₄ with no bond to the face or the layer. Whether that would stay wasn't calculated.", "The search met a form of the layer that lies 0.20 eV below the one that it was given, and its energies count from that."]}}, "notes_on_the_results": {"doubts": ["The search met a form of the layer that lies 0.20 eV below the one that it was given, and its energies count from that."]}}, "fluorinated Si₃N₄": "It wasn't calculated, since this layer isn't shown to stay at any of these temperatures, by any of the methods."}, "comparison": {"about": "These are calculated steps on ideal slabs, and no forecast of whether or where a film grows, even where the methods agree. A rule that we built on such steps called 22 of 50 published cases of selective deposition rightly (44%), where always saying “no selectivity” gets 25. What follows comes from the same states as the rates above. The precursor's uptake is how often an empty site gains it for at least a second. Where the bound molecule stays that long, every collision is assumed to count, less any that a calculated saddle before that state turns back. Otherwise it's the collisions times the chance of its likeliest reaction that leaves its central atom there. It has a range where a product can fall back or carry that atom off, or where the whole molecule, if it ignored its neighbours, would fill most sites but leaves within a second, as the further step that uses that state up takes a second or no time. Where r²SCAN+rVV10 has a by-product leave within that second, its calculated exit is the further step, and gives no range. By our own criterion the inhibitor stays where a lone molecule takes the layer's form within 100 s at 100 Pa, and then can't return to the gas within a second. A form that loses an H to a metal, or an acidic one to a bare metallic nitride's N or a metal's adsorbed O (whose hop to the metal is assumed), stays instead unless it's over 0.2 eV uphill in free energy, with that H adsorbed or gone as H₂ at 0.1 Pa, and always where we lack the H's energy. The layer is then taken to be complete, unless heat removes one of its molecules, or takes one over the top of a scission on a metal (other than a β hydrogen's), within a second, which may only thin it, and the precursor then has no rate. Nor has it where a form that wouldn't last crosses such a top, or loses one of two fragments other than H, sooner than it returns to the gas. Otherwise, where no form stays the surface is taken to be clean, though a few molecules may still break there, and where only another form does, whose layer wasn't calculated, the precursor has no rate. A layer is full by our own cut-off on what a further molecule gains, and a missing molecule's site is as it was before the inhibitor came. Further bonds, cross-links and reactions of a molecule's leftover ligands are left out, and only a few sorts of loss were searched. A form that has given off a by-product is assumed not to return, though on a hydroxylated oxide it might, by taking a neighbouring OH's proton.", "the_inhibitor's_fate": {"W(110)": {"r²SCAN+rVV10": ["thins or decomposes", "thins or decomposes", "thins or decomposes"], "rev-vdW-DF2": ["thins or decomposes", "thins or decomposes", "thins or decomposes"], "optB88-vdW": ["thins or decomposes", "thins or decomposes", "thins or decomposes"]}, "fluorinated Si₃N₄": {"r²SCAN+rVV10": ["doesn't stay by the paths that were found", "doesn't stay by the paths that were found", "doesn't stay by the paths that were found"], "rev-vdW-DF2": ["doesn't stay by the paths that were found", "doesn't stay by the paths that were found", "doesn't stay by the paths that were found"], "optB88-vdW": ["has no known fate (its layer's energies and a lone molecule's disagree)", "has no known fate (its layer's energies and a lone molecule's disagree)", "has no known fate (its layer's energies and a lone molecule's disagree)"], "HSE06-D3(BJ)": ["doesn't stay by the paths that were found", "doesn't stay by the paths that were found", "has no known fate (its layer's energies and a lone molecule's disagree)"], "ωB97M-V": ["doesn't stay by the paths that were found", "doesn't stay by the paths that were found", "doesn't stay by the paths that were found"]}}, "log10_of_the_precursor's_uptake_on_W(110)_over_that_on_fluorinated Si₃N₄": {"without the inhibitor": {"r²SCAN+rVV10": [0.7, 2.4, 3.6], "rev-vdW-DF2": ["1.5 to 3.1", "3.0 to 4.4", "4.0 to 5.3"], "optB88-vdW": [0.3, "0.1 to 1.9", "1.1 to 3.2"], "spread": [2.8, 2.9, 2.9]}}, "at_250_C": {"without the inhibitor": "By r²SCAN+rVV10, on W(110) the precursor binds by 4.0 eV and stays, and is assumed to be taken up at every collision, which is an upper limit, as any barrier on its way in is left out. On fluorinated Si₃N₄ the precursor is taken up by reacting (N–H* + Hf(NMe₂)₄ → N–Hf(NMe₂)₃* + HNMe₂), at about 10^2 s⁻¹. On fluorinated Si₃N₄ part of that reaction's way has no calculated top, so the rate may be too high. On fluorinated Si₃N₄ the precursor also reacts and leaves again (F* + Hf(NMe₂)₄ → NMe₂* + HfF(NMe₂)₃), at about 10^-3 s⁻¹, which doesn't deposit its central atom but changes the face. Its calculated uptake is at least tenfold faster on W(110) by r²SCAN+rVV10 and rev-vdW-DF2, but left undecided between the two by optB88-vdW. It's over 1 s⁻¹ on both by r²SCAN+rVV10 and optB88-vdW."}}, "run_times": {"about": "Measured hours of all the calculations that this pair draws on, most of which other records share. A card is a GPU.", "programs": ["dft", "dft", "PET-MAD-S 1.6.0", "dft-python", "simple-dftd3 1.7"], "r²SCAN+rVV10": {"core_hours": 1765.57}, "rev-vdW-DF2": {"core_hours": 235.12}, "optB88-vdW": {"core_hours": 255.13}, "HSE06-D3(BJ)": {"core_hours": 35.38}, "ωB97M-V": {"core_hours": 92.46, "card_hours": 0.01}, "searches, and other runs": {"core_hours": 716.58, "card_hours": 0.29}}}